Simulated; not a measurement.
{"formula": "Tl2Ag2UTe4", "space_group": "C2/m", "property": "Bader charges", "method": {"name": "r²SCAN+rVV10, with Bader's analysis of the density", "program": "our DFT code", "known_error": "In our tests on over 100 crystals, our DFT code's and VASP's mean charges of an element differed by 0.01 e in the median, and by about 0.3 e at most, in perchlorates, where our DFT code's match a calculation with all the electrons."}, "notes": ["Sites are numbered by element in the order of the structure's list, and are given only where an element's atoms differ by 0.05 e or more.", "A Bader charge is not an oxidation state: in a salt it's usually smaller, and in an alloy it also counts how the atoms share the space.", "Our own script averages the atoms' charges, and gives any maximum of the density on a bond between two like atoms of a non-metal or metalloid to those atoms.", "The values leave out spin–orbit coupling.", "The remaining notes are on the crystal's structure and ground state.", "A partly filled 5f shell has several states in r²SCAN, and a calculation can end in one that is up to 0.1 eV per atom above the lowest, with another gap and another ranking of the magnetic orders.", "The ground state's moments on uranium are the spins alone, without the orbital moments that spin–orbit coupling brings. The real moments on uranium, and their order, may be quite different, or they may vanish.", "With moments on an open 5f shell, the gap in r²SCAN+rVV10 was typically one to two thirds of HSE06's in our tests, both without spin–orbit coupling, which may narrow them.", "With spin–orbit coupling a gap in r²SCAN+rVV10 is usually too narrow, so it needn't be nearer the real one than the gap without.", "r²SCAN+rVV10 can choose the wrong magnetic order, or give one to a crystal that really has none."], "caution": "The crystal's structure or ground state is in some doubt; see the notes after the results.", "values": {"mean_charges_e": {"Tl": 0.5, "Ag": 0.08, "U": 1.75, "Te": -0.73}, "charges_of_unlike_sites_e": {"Te1": -0.63, "Te2": -0.83}, "mean_basin_volumes_Å3": {"Tl": 31.1, "Ag": 20.9, "U": 22.6, "Te": 37.5}}, "structure": {"cell": {"a": 15.917, "b": 4.456, "c": 8.374, "beta": 111.22}, "sites": [["Tl", "4i", 0.1314, 0, 0.5771], ["Ag", "4i", 0.3134, 0, 0.0064], ["U", "2a", 0, 0, 0], ["Te", "4i", 0.2023, 0, 0.2155], ["Te", "4i", 0.4891, 0, 0.2475]], "relaxed_in": "r²SCAN+rVV10", "starting_structure": "a calculated one from the Alexandria database"}, "ground_state": {"method": "r²SCAN+rVV10", "program": "our DFT code", "energy_above_hull_meV_per_atom": 0, "magnetic_order": "antiferromagnetic"}, "notes_on_the_results": {"notes": ["The remaining notes are on the crystal's structure and ground state.", "The ground state's band edges weren't searched for again with spin–orbit coupling, so its gap with that may be too wide."]}, "run_times": {"this_property": ["Our DFT code, r²SCAN+rVV10 single point with Bader charges, with its SCF unconverged (18 atoms, 200 k-points, spin-polarised): 36 min on 16 vCPUs (Intel Xeon).", "Our DFT code, r²SCAN+rVV10 single point with Bader charges (18 atoms, 200 k-points, spin-polarised): 35 min on 32 vCPUs (Intel Xeon).", "Together these used 28 vCPU-hours."]}}